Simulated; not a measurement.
{"formula": "MgPdPt6", "space_group": "P4/mmm", "property": "orbital make-up of the electronic states", "method": {"name": "r²SCAN, with Löwdin's projections of the states", "program": "our DFT code", "known_error": "In our tests on 61 crystals, our DFT code and VASP agreed within 0.05 eV on a centre and 1 point on a share nine times in ten, but another choice of orbitals often changes a share by 10 to 60% of itself, and typically moves a centre by 0.1 eV, or by 0.3 for an early metal's d and 0.7 for a metal's p."}, "notes": ["Our DFT code projects the states on free atoms' orbitals, made orthogonal by Löwdin's method, and our own script averages over energy, so counts and shares are approximate.", "A shell's centre is the mean energy of the middle 80% of its filled states, over all its element's atoms, and its marks are the means around their 10% and 90% points. Its count includes its share of the bonds, so a formally empty shell has one too.", "Energies are from the Fermi level, and states are counted down to −12 eV. A shell may have gaps between its marks, so its centre is a mean and needn't be a level. Weight in a distant band can pull a mark far out, and the centre too.", "Densities of states are of both spins, and are converged to about 5%, except beside narrow peaks and in dips. Those at the Fermi level are averaged over about 0.1 eV, so beside a steep edge they take in its tail.", "The rest of the states lies in shells that aren't named, such as most elements' outer s, or in no orbital, as between the atoms. Most metals' empty p shells aren't projected on, so their neighbours' counts and shares take in part of that weight.", "These states are calculated without spin–orbit coupling, which would split Pt 5d."], "structure": {"cell": {"a": 3.916, "c": 7.909}, "sites": [["Mg", "1a", 0, 0, 0], ["Pd", "1b", 0, 0, 0.5], ["Pt", "1c", 0.5, 0.5, 0], ["Pt", "1d", 0.5, 0.5, 0.5], ["Pt", "4i", 0, 0.5, 0.2476]], "relaxed_in": "r²SCAN", "starting_structure": "a calculated one from the Alexandria database"}, "values": {"filled_shells": {"Pd 4d": {"electrons_per_atom": 9.3, "centre_eV": -2.7, "lower_mark_eV": -5.5, "upper_mark_eV": -0.5}, "Pt 5d": {"electrons_per_atom": 9.0, "centre_eV": -3.33, "lower_mark_eV": -5.8, "upper_mark_eV": -0.8}}, "states_at_the_fermi_level_per_eV_per_atom": 1.04, "mean_states_per_eV_per_atom_in_ranges_from_the_fermi_level": {"−1.5 to 0 eV": 1.16, "−0.3 to 0 eV": 1.0, "0 to 0.3 eV": 0.95, "0 to 1.5 eV": 0.47}, "shares_at_the_fermi_level_percent": {"Pt 5d": 76, "Pd 4d": 12, "the rest": 12}, "states_at_the_fermi_level_per_eV_per_atom_of_its_element": {"Pd 4d": 1.02, "Pt 5d": 1.06}}, "ground_state": {"method": "r²SCAN", "program": "our DFT code", "energy_above_hull_meV_per_atom": 13, "magnetic_order": "none"}, "notes_on_the_results": {"notes": ["Within 1.5 eV of the Fermi level the density of states, per eV and atom and averaged over about 0.1 eV, is highest (1.48) at the lower end of that range. Within 1.5 eV of the Fermi level it is lowest (0.17) at the upper end of that range.", "The remaining notes are on the crystal's structure and ground state.", "Another structure of this formula, one built by analogy with a form of LiPdPt₆, in space group Fm-3m, lies 11 meV per atom below the crystal."]}, "run_times": {"this_property": ["Our DFT code, r²SCAN single point with density of states (8 atoms, 405 k-points, 2,601-point k-mesh for the density of states): 12 s on 16 vCPUs (AMD EPYC)."]}}